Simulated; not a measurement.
{"formula": "NbGaAl2", "space_group": "I-4m2", "property": "Bader charges", "method": {"name": "r²SCAN, with Bader's analysis of the density", "program": "our DFT code", "known_error": "In our tests on over 100 crystals, our DFT code's and VASP's mean charges of an element differed by 0.01 e in the median, and by about 0.3 e at most, in perchlorates, where our DFT code's match a calculation with all the electrons."}, "notes": ["Sites are numbered by element in the order of the structure's list, and are given only where an element's atoms differ by 0.05 e or more.", "A Bader charge is not an oxidation state: in a salt it's usually smaller, and in an alloy it also counts how the atoms share the space.", "Our own script averages the atoms' charges, and gives any maximum of the density on a bond between two like atoms of a non-metal or metalloid to those atoms.", "Electrons between the atoms, as in an electride, count as an atom's unless the density has a maximum there."], "caution": "The crystal's structure or ground state is in some doubt; see the notes after the results.", "values": {"mean_charges_e": {"Nb": -0.19, "Ga": -1.02, "Al": 0.6}, "charges_of_unlike_sites_e": {"Al1": 0.52, "Al2": 0.69}, "mean_basin_volumes_Å3": {"Nb": 19.1, "Ga": 19.1, "Al": 12.1}}, "structure": {"cell": {"a": 3.81, "c": 8.599}, "sites": [["Nb", "2a", 0, 0, 0], ["Ga", "2c", 0, 0.5, 0.25], ["Al", "2b", 0, 0, 0.5], ["Al", "2d", 0, 0.5, 0.75]], "relaxed_in": "r²SCAN", "starting_structure": "a calculated one, made by putting other elements into a structure from the Materials Project or the Crystallography Open Database and relaxing it with the learned potential PET-OMat"}, "ground_state": {"method": "r²SCAN", "program": "our DFT code", "energy_above_hull_meV_per_atom": 22, "magnetic_order": "none"}, "notes_on_the_results": {"notes": ["The remaining notes are on the crystal's structure and ground state.", "The crystal lies 22 meV per atom above another structure of this formula, one from Alexandria in space group I4/mmm.", "The ground state's bands, in r²SCAN, touch or overlap only slightly, and that functional can close a real gap."]}, "run_times": {"this_property": ["Our DFT code, r²SCAN single point with Bader charges (4 atoms, 3,888 k-points): 26 s on 4 vCPUs (AMD EPYC)."]}}